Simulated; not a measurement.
{"formula": "Ba2MgWO6", "space_group": "Fm-3m", "property": "relaxed structure and ground state", "method": {"name": "LAK", "program": "VASP 6.6.1", "in_general": "The crystal is relaxed with density functional theory in VASP, a plane-wave PAW code, using LAK, a meta-GGA functional, with spin. DFT starts from a learned potential's guess (PET-MAD or PET-OMat) where that lies near the starting structure, and from the starting structure too where the guess goes far. A few collinear magnetic orders are tried wherever a moment survives, and the relaxation keeps the starting symmetry unless such an order lowers it. All this is at 0 K, for perfectly ordered crystals, without zero-point energy, spin–orbit coupling, a Hubbard U or long-range dispersion forces. VASP gives the energies, forces and stresses, and our own optimiser moves the atoms and the cell, with the stress corrected for the finite cutoff."}, "values": {"volume_Å3_per_atom": 13.63, "density_g_per_cm3": 7.05, "formation_energy_eV_per_atom": -3.021, "band_gap_eV": 3.46, "least_direct_gap_eV": 3.51, "magnetic_order": "none"}, "structure": {"cell": {"a": 8.169}, "sites": [["Ba", "8c", 0.25, 0.25, 0.25], ["Mg", "4a", 0, 0, 0], ["W", "4b", 0.5, 0.5, 0.5], ["O", "24e", 0.2624, 0, 0]], "relaxed_in": "LAK", "starting_structure": "a measured one from the Crystallography Open Database", "before_relaxation": {"space_group": "Fm-3m", "cell": {"a": 8.108}, "sites": [["Ba", "8c", 0.25, 0.25, 0.25], ["Mg", "4a", 0, 0, 0], ["W", "4b", 0.5, 0.5, 0.5], ["O", "24e", 0.262, 0, 0]]}}, "measured": ["Measured at an unlisted temperature: a = 8.108 Å (Day et al., Journal of Solid State Chemistry, 2011; COD 1563080). The relaxed volume is 2.3% larger. In the measured cell, the relaxed fractional coordinates put every atom within 0.01 Å of its measured place."], "notes_on_the_results": {"notes": ["Relaxed Ba₂MgWO₆: space group Fm-3m, 10 atoms in the primitive cell, 13.63 Å³ per atom, 7.05 g/cm³", "Neighbours: Ba has 12 O at 2.89 Å [BaO₁₂ cuboctahedron]. Mg has 6 O at 2.14 Å [MgO₆ octahedron]. W has 6 O at 1.94 Å [WO₆ octahedron]. O has 1 W at 1.94 Å, 1 Mg at 2.14 Å and 4 Ba at 2.89 Å. The shortest Ba–Mg distance is 3.54 Å and Ba–W 3.54 Å.", "Formation energy: −3.021 eV per atom, from bcc Ba (space group Im-3m), hcp Mg (space group P6_3/mmc), bcc W (space group Im-3m) and O₂ molecules.", "Magnetism: no moments survive from a start with parallel spins.", "Band gap (LAK): 3.46 eV, indirect, from Γ to X. The least direct gap is 3.51 eV, at X."]}, "run_times": {"this_calculation": ["VASP, LAK single point, 2 runs (10 atoms): 76 s (5×5×5 k-mesh) and 5.4 min (4×4×4 k-mesh, spin-polarised, light settings) on 4 vCPUs (AMD EPYC).", "The learned potential PET-OMat, finite-difference Hessian to precondition DFT's relaxation (10 atoms): 8 s on 4 vCPUs (AMD EPYC).", "VASP, LAK relaxation (10 atoms, 4×4×4 k-mesh, 3 steps): 2.4 min on 4 vCPUs (AMD EPYC).", "VASP, LAK single point with band energies (10 atoms, 4×4×4 k-mesh, bands at 51 k-points): 4.2 min on 4 vCPUs (AMD EPYC).", "Together these used 54 vCPU-minutes."]}}